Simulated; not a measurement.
{"formula": "BaS6", "space_group": "Pbca", "property": "refractive index and optical absorption", "method": {"name": "r²SCAN+rVV10 by independent particles, moved to HSE06's gap, without excitons, local fields, phonons or spin–orbit coupling", "program": "dft", "known_error": "In our tests on 54 crystals with direct gaps over 1.2 eV, it missed the refractive index measured below the gap by 3% on average, while Abbe numbers were about a quarter too high, and absorption near the edge was often only half the measured."}, "notes": ["Local fields, which are strong in a molecule or a molecular ion, would lower the index most along its bonds, and can halve the birefringence.", "The onsets share the error of HSE06's gap. In our tests on 150 semiconductors to which it gave 1 to 4 eV, HSE06 missed the measured gap by 0.3 eV on average, and was up to about 1 eV too narrow in ionic ones.", "The remaining notes are on the crystal's structure and ground state.", "The gap in r²SCAN+rVV10 is typically 20 to 30% too narrow, by our tests."], "caution": "Some of these results are doubtful; see the notes after them.", "values": {"refractive_index_at_long_wavelengths": 2.51, "electronic_permittivity": 6.36, "refractive_index_at_589_nm": 3.16, "refractive_index_at_589_nm_by_polarisation": {"along a": 2.71, "along b": 2.74, "along c": 4.03}, "birefringence_at_long_wavelengths": 0.594, "birefringence_at_589_nm": 1.32, "abbe_number": null, "onset_of_direct_absorption_at_1_per_μm_eV": 2.0, "onset_above_band_gap_eV": 0.1, "onset_of_direct_absorption_at_10_per_μm_eV": 2.22, "direct_absorption_at_589_nm_per_μm": 2.6, "efficiency_of_an_ideal_solar_cell_0.5_μm_thick_by_direct_absorption_percent": 21.2}, "structure": {"cell": {"a": 7.699, "b": 10.329, "c": 17.651}, "sites": [["Ba", "8c", 0.0083, 0.2069, 0.1287], ["S", "8c", 0.1137, 0.6067, 0.6586], ["S", "8c", 0.1552, 0.118, 0.2932], ["S", "8c", 0.1682, 0.2013, 0.9629], ["S", "8c", 0.1758, 0.0091, 0.59], ["S", "8c", 0.2139, 0.5683, 0.7634], ["S", "8c", 0.2483, 0.0146, 0.9801]], "relaxed_in": "r²SCAN+rVV10", "starting_structure": "a calculated one from the Open Quantum Materials Database"}, "ground_state": {"method": "r²SCAN+rVV10", "program": "dft", "energy_above_hull_meV_per_atom": 92, "magnetic_order": "none"}, "notes_on_the_results": {"notes": ["Every transition is moved up by 0.64 eV, which makes the least direct gap 1.98 eV, as in HSE06. The band gap in HSE06 is 1.91 eV, and without phonons nothing is absorbed between the two.", "The transition across r²SCAN+rVV10's least direct gap, at Γ, is weak: its Kane energy 2|p|²/m is 0.28 eV, as a mean over polarisations (0.00 along a, 0.00 along b and 0.83 along c). That is summed over the 2 transitions within about 0.03 eV of the lowest. The first transition at that point whose mean Kane energy is 1 eV or more lies 1.57 eV higher.", "Some polarisation reaches 1 per μm at 1.98 eV, and at 2.25 eV all of them do, a spread of 0.28 eV. By axis, it is first reached at 2.12 eV along a, 2.25 eV along b and 1.98 eV along c.", "Up to 9 eV, the mean ε₂, smoothed by 0.1 eV, has peaks of 5.1 at 2.5 eV, 5.3 at 5.3 eV, 5.7 at 7.4 eV and 6.3 at 8.8 eV.", "Light of 589 nm lies above the direct gap, so the index there is the real part of a complex one, which we haven't tested and which can change fast with the wavelength. The mean index rises by 0.1560 from 656 to 486 nm, for an Abbe number of 13.9, which doesn't count, since the crystal absorbs at or near those wavelengths.", "The mean indices, the absorption, its onsets and the efficiency are from n and k averaged over the three principal polarisations, whose permittivities are the eigenvalues of the complex tensor. The electronic permittivity is the mean of those eigenvalues in the static limit, and so needn't be the mean index squared. At 589 nm the three polarisations have indices of 2.71, 2.74 and 4.03, and coefficients 4πk/λ of 0.40, 0.08 and 7.3 per μm. Where the polarisations differ much, a real film or powder can be far from their mean, depending on its grains' size and orientation.", "Sunlight (AM1.5G) offers 16.8 mA/cm² above the band gap of 1.91 eV, of which a film 500 nm thick on a mirror, with no reflection at its front, absorbs 14.3 by direct transitions. With only the radiative loss of a perfect absorber with that gap, a film's efficiency would be 21.2%."]}, "run_times": {"this_property": ["HSE06 single point with band energies (56 atoms, 4 k-points, bands at 8 k-points): 92 s on 32 vCPUs (Intel Xeon).", "r²SCAN+rVV10 single point with independent-particle optics (56 atoms, 12 k-points, 6-point k-mesh for the optics, 477 bands, k·p interpolation between the k-points): 52 s on 16 vCPUs (AMD EPYC).", "r²SCAN+rVV10 single point with independent-particle optics (56 atoms, 12 k-points, 1 k-point for the optics, 122 empty bands): 78 s on 16 vCPUs (Intel Xeon).", "Together these used 84 vCPU-minutes."]}}